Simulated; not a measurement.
{"formula": "La3ScSb2", "space_group": "Immm", "property": "magnetic moments under pressure", "method": {"name": "r²SCAN+rVV10, from cells of slightly less and more volume with the shape and atoms relaxed, at 0 K", "program": "dft", "known_error": "In our tests of r²SCAN on three strongly magnetic metals, the net moment's fall with pressure was within 12% of the measured one in two of them, but three times too small in YFe₂, and in 29 crystals whose d ln m/d ln V was 1 or more, another meta-GGA found no magnetic order in half, and typically differed by a factor of two in the rest."}, "notes": ["The values leave out spin–orbit coupling.", "The remaining notes are on the crystal's structure and ground state.", "r²SCAN+rVV10 can give a metal moments that are too large, or that the real one lacks, and can choose the wrong order."], "structure": {"cell": {"a": 4.424, "b": 4.783, "c": 17.477}, "sites": [["La", "2a", 0, 0, 0], ["La", "4j", 0.5, 0, 0.1775], ["Sc", "2c", 0.5, 0.5, 0], ["Sb", "4j", 0.5, 0, 0.3694]], "relaxed_in": "r²SCAN+rVV10", "starting_structure": "a calculated one from the Alexandria database"}, "values": {"log_moment_slope_with_log_volume": 2.09, "hydrostatic_bulk_modulus_GPa": 54.1}, "ground_state": {"method": "r²SCAN+rVV10", "program": "dft", "energy_above_hull_meV_per_atom": 53, "magnetic_order": "ferromagnetic"}, "notes_on_the_results": {"notes": ["With 2% less and more volume (steps of 0.02 in ln V), and the shape and atoms relaxed, in the same magnetic order, the pressure changes by +1.12 and −1.05 GPa, which is a bulk modulus of 54.1 GPa. Each 1% of volume changes a by 0.54%, b by 0.16% and c by 0.29%.", "The integral of the spin density's size, which is 0.53 μB per atom, changes by −4.66% when squeezed and by +3.70% when stretched, so d ln m/d ln V is 2.09. The net moment changes by −0.138 and +0.108 μB per formula unit."]}, "run_times": {"this_property": ["r²SCAN+rVV10 relaxation in a fixed cell, 6 runs (6 atoms, 512 k-points, spin-polarised): from 24 s (2 steps) to 40 s (3 steps) on 16 vCPUs (AMD EPYC), summing to 2.8 min."]}}